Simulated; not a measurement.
{"material": "amorphous SiO₂/largely crystalline HfO₂ with an oxide layer of 75% Mg and 25% Ba", "family": "dipole layers between amorphous silica and largely crystalline hafnia", "design": {"dopant": "Mg", "codopant": "Ba", "share": 25}, "added_cations_1e14_per_cm2": {"Ba": 1.81, "Mg": 5.44}, "method": "Learned potentials made this structure. NEP89 quenched the two films, and PET-MAD relaxed them, and then, with every mass set to 25 u, melted the middle of the stack at 5000 K, held it at 3200 K for 4.5 ps, cooled it to 1400 K in 9 ps and then to 100 K, and relaxed it. r²SCAN at 500 eV (PAW, Γ point, dipole correction) then relaxed it for up to 12 steps, towards 0.12 eV/Å. Atoms tagged 0 stayed where the potentials put them, and those tagged 2 moved as one body. The undoped stacks' and crystalline oxides' values were calculated beforehand in the DFT code, with the same PAW files. A threshold shift is the vacuum step of a blank, which is the same stack with a layer of HfO₂, less this stack's.", "check_against_measurements": "This method missed its check: for six elements, differences between mean shifts were 0.32 V off, where 0.25 was allowed and predicting no change gives 0.44. That supports a large change's direction, and not its size. The other quantities are unchecked. No measured shift was compared for Ba.", "limits": "There is no silicon channel, gate metal or fixed charge, and the layer was put at the interface by hand. The potentials have no explicit long-range electrostatics. PET-MAD's energies favour large dipoles more than r²SCAN's do, so it probably exaggerates differences between layers. The slab's free faces can set its gap. The melt's height is fixed by an assumed volume for each oxide, which the added thickness mostly repeats.", "note": "This is one small glass. Its step scatters from glass to glass by 0.6 to 1.2 V, depending on the layer, so only the mean of many is a prediction. A state's shares are as the DFT code divides it among the atoms, and another division would give other shares.", "zero_of_the_shifts": "The blank only adds HfO₂ to HfO₂, which should shift nothing, yet its vacuum step lies 0.26 ± 0.05 V from that of the stack with no layer, for an unknown cause. So the zero of these shifts is unsure by about that much, and those from the blank were mostly more negative than the measured ones.", "threshold_shift_of_all_cells_V": {"mean": -0.705, "standard_error": 0.079, "cells": 128, "mean_from_the_stack_with_no_layer": -0.441}, "r2SCAN": {"vacuum_step_hafnia_less_silica_eV": -0.936, "slab_gap_eV": 3.842, "highest_filled_state_shares": {"O": 0.96, "Si": 0.01, "Hf": 0.01, "Mg": 0.01, "Ba": 0.0}, "lowest_empty_state_shares": {"O": 0.41, "Si": 0.0, "Hf": 0.58, "Mg": 0.01, "Ba": 0.0}, "threshold_shift_V": 0.202, "largest_force_left_eV_per_angstrom": 0.32, "dopants": {"Ba": {"effective_coordination_number": 5.81, "oxygen_bond_angstrom": 2.723, "share_of_its_oxygens_on_Si": 0.54, "share_of_its_oxygens_on_Hf": 0.62}, "Mg": {"effective_coordination_number": 4.25, "oxygen_bond_angstrom": 2.004, "share_of_its_oxygens_on_Si": 0.59, "share_of_its_oxygens_on_Hf": 0.45}}, "Si_O_Si_bridges": 40, "oxygens_on_one_Si": 16, "O_O_bonds": 0}, "structure_from_the_learned_potentials": {"cell_angstrom": [10.5, 10.5, 29.0], "elements": "O O Si O O O O O O O Si O O O Si Si O O Si Si O O Si Si O O Si O Si Si O Si Si Si Si Si O Si Si O Si O Si O O O O O Si O O O O O O Si O O O O O O O Si O O Si O O O O O O Hf Hf Hf O O O Hf O O O O O Hf O O O Hf Hf Hf O O O Hf O O O O O Hf O O O O O O O Hf O O O O Hf O Hf O O Hf Hf O O O Hf O O O O O Hf O Hf Hf Hf Hf O Hf O O O Hf O Hf Mg O Ba O Mg O O Mg Ba Mg Mg O O Mg O O", "tags": "1010001011010010111101101000001110001111111110101111000010000010000101112211222121112211111212222121121221212212111112122111222222211112111222211111111111111111", "positions_angstrom": [[8.447, 8.942, 10.4], [10.096, 2.97, 6.424], [1.562, 10.266, 11.711], [10.276, 7.886, 8.547], [8.275, 9.634, 7.904], [0.673, 5.413, 7.666], [8.323, 5.089, 10.667], [6.567, 9.819, 5.759], [1.062, 6.397, 10.142], [1.192, 1.351, 12.312], [7.968, 6.648, 6.773], [2.128, 5.415, 12.356], [10.433, 0.871, 7.968], [6.603, 4.826, 8.765], [7.296, 9.674, 14.671], [10.237, 1.318, 6.414], [7.297, 2.447, 13.352], [3.353, 2.226, 13.91], [2.867, 1.65, 12.521], [1.612, 5.078, 10.913], [8.426, 7.992, 5.917], [3.164, 0.105, 12.015], [3.429, 3.732, 18.705], [3.906, 7.888, 8.323], [3.926, 7.422, 12.459], [9.047, 0.356, 5.789], [1.273, 0.52, 8.799], [5.052, 3.951, 6.943], [8.095, 9.594, 6.291], [8.754, 8.41, 8.856], [6.424, 3.393, 11.003], [4.955, 7.568, 11.254], [3.056, 2.851, 9.857], [2.573, 0.771, 6.26], [4.541, 2.48, 7.394], [5.128, 10.182, 6.424], [1.06, 9.061, 12.6], [7.321, 2.236, 11.785], [7.435, 9.584, 11.581], [6.598, 8.235, 15.14], [6.7, 4.907, 10.386], [5.93, 0.035, 14.704], [10.35, 2.753, 16.026], [2.61, 4.403, 9.802], [0.322, 4.066, 11.154], [2.347, 10.496, 7.695], [3.413, 2.664, 11.411], [4.578, 6.407, 8.174], [9.385, 3.889, 10.412], [8.902, 2.573, 11.278], [5.772, 6.109, 10.963], [8.395, 10.232, 15.755], [7.896, 7.128, 8.342], [5.435, 1.147, 7.106], [3.135, 2.264, 6.598], [9.962, 4.317, 7.386], [7.101, 0.679, 11.296], [4.354, 2.448, 9.001], [2.32, 7.533, 8.084], [6.473, 6.124, 6.416], [8.878, 5.3, 6.663], [1.109, 0.936, 5.579], [4.199, 8.177, 9.897], [0.96, 6.769, 8.559], [9.624, 3.639, 8.833], [4.681, 8.892, 7.309], [5.628, 5.337, 7.566], [1.811, 1.942, 9.386], [3.78, 10.468, 5.5], [7.994, 9.54, 13.154], [10.389, 1.819, 14.732], [1.138, 10.104, 10.133], [5.794, 5.579, 21.489], [7.049, 2.077, 23.071], [6.69, 6.472, 16.143], [6.075, 1.992, 19.32], [8.517, 5.581, 21.676], [5.795, 2.078, 21.489], [5.757, 0.328, 23.446], [3.639, 7.225, 17.978], [5.755, 7.334, 23.445], [2.929, 5.162, 18.046], [10.311, 1.769, 17.42], [7.373, 7.294, 19.756], [0.502, 3.83, 23.437], [9.633, 7.329, 21.964], [0.043, 5.952, 17.669], [2.345, 8.956, 17.821], [7.057, 3.718, 19.6], [3.49, 0.132, 18.061], [8.492, 0.152, 17.868], [7.051, 9.076, 23.071], [7.375, 1.887, 17.741], [3.269, 2.08, 21.685], [5.797, 9.074, 21.487], [9.632, 3.829, 21.963], [0.503, 0.329, 23.438], [10.048, 7.31, 19.843], [8.519, 9.078, 21.677], [1.851, 0.463, 19.258], [3.592, 0.21, 16.1], [4.381, 7.332, 21.975], [7.751, 5.586, 17.916], [8.198, 7.328, 23.494], [2.944, 3.83, 23.497], [10.096, 9.074, 17.809], [5.756, 3.832, 23.446], [1.973, 3.44, 19.39], [8.196, 3.829, 23.489], [1.794, 9.078, 23.071], [9.939, 3.798, 19.66], [0.501, 7.329, 23.438], [1.009, 3.91, 15.991], [6.349, 5.004, 14.998], [6.284, 5.608, 19.449], [2.025, 7.179, 19.454], [0.482, 1.978, 19.379], [0.545, 5.573, 21.481], [5.38, 6.065, 17.716], [1.795, 5.577, 23.069], [7.05, 5.579, 23.07], [7.167, 0.232, 19.531], [4.654, 0.359, 19.782], [4.889, 9.072, 17.841], [9.632, 0.33, 21.965], [3.267, 9.082, 21.685], [2.943, 0.33, 23.5], [3.267, 5.581, 21.683], [0.542, 2.077, 21.483], [8.198, 0.328, 23.492], [4.383, 0.33, 21.976], [9.777, 0.37, 19.739], [8.906, 7.277, 18.155], [0.922, 8.975, 19.314], [6.17, 8.945, 19.426], [4.383, 3.832, 21.974], [8.758, 6.845, 15.997], [10.336, 5.591, 15.428], [1.131, 6.829, 14.644], [0.544, 9.075, 21.483], [8.515, 2.078, 21.677], [1.796, 2.079, 23.069], [2.941, 7.33, 23.498], [0.981, 5.466, 19.308], [10.282, 2.836, 13.012], [8.983, 3.661, 16.243], [3.529, 5.136, 14.533], [4.729, 7.324, 19.834], [4.799, 9.072, 15.693], [4.569, 4.01, 19.832], [7.546, 8.844, 17.848], [4.622, 1.322, 14.951], [0.448, 9.608, 15.185], [1.977, 7.331, 12.849], [7.864, 3.841, 14.548], [6.117, 8.674, 11.55], [4.106, 2.388, 18.01], [8.415, 3.702, 18.134], [9.61, 4.55, 13.881], [4.011, 7.293, 15.991]]}, "structure_after_r2SCAN": {"cell_angstrom": [10.5, 10.5, 29.0], "elements": "O O Si O O O O O O O Si O O O Si Si O O Si Si O O Si Si O O Si O Si Si O Si Si Si Si Si O Si Si O Si O Si O O O O O Si O O O O O O Si O O O O O O O Si O O Si O O O O O O Hf Hf Hf O O O Hf O O O O O Hf O O O Hf Hf Hf O O O Hf O O O O O Hf O O O O O O O Hf O O O O Hf O Hf O O Hf Hf O O O Hf O O O O O Hf O Hf Hf Hf Hf O Hf O O O Hf O Hf Mg O Ba O Mg O O Mg Ba Mg Mg O O Mg O O", "tags": "1010001011010010111101101000001110001111111110101111000010000010000101112211222121112211111212222121121221212212111112122111222222211112111222211111111111111111", "positions_angstrom": [[8.552, 8.93, 10.366], [10.096, 2.97, 6.424], [1.8, 10.065, 11.563], [10.276, 7.886, 8.547], [8.275, 9.634, 7.904], [0.673, 5.413, 7.666], [8.344, 5.067, 10.678], [6.567, 9.819, 5.759], [1.033, 6.362, 10.12], [1.456, 1.116, 12.21], [7.968, 6.648, 6.773], [2.429, 5.367, 12.111], [10.433, 0.871, 7.968], [6.603, 4.826, 8.765], [7.357, 9.369, 14.402], [10.237, 1.318, 6.414], [7.242, 2.161, 13.186], [3.7, 1.872, 13.784], [3.119, 1.422, 12.4], [1.652, 5.036, 10.79], [8.426, 7.992, 5.917], [3.414, -0.036, 11.702], [3.631, 2.912, 18.024], [3.906, 7.888, 8.323], [4.181, 7.558, 12.628], [9.047, 0.356, 5.789], [1.273, 0.52, 8.799], [5.052, 3.951, 6.943], [8.095, 9.594, 6.291], [8.754, 8.41, 8.856], [6.429, 3.376, 10.968], [5.023, 7.572, 11.242], [3.058, 2.827, 9.844], [2.573, 0.771, 6.26], [4.541, 2.48, 7.394], [5.128, 10.182, 6.424], [1.392, 8.834, 12.45], [7.327, 2.134, 11.629], [7.478, 9.602, 11.41], [6.757, 7.829, 14.519], [6.728, 4.889, 10.38], [5.974, -0.327, 14.564], [10.471, 2.121, 15.635], [2.624, 4.362, 9.667], [0.399, 4.006, 11.084], [2.347, 10.496, 7.695], [3.439, 2.651, 11.406], [4.578, 6.407, 8.174], [9.42, 3.875, 10.415], [8.921, 2.5, 11.162], [5.75, 6.05, 11.007], [8.513, 9.701, 15.486], [7.896, 7.128, 8.342], [5.435, 1.147, 7.106], [3.135, 2.264, 6.598], [9.962, 4.317, 7.386], [7.103, 0.642, 10.994], [4.354, 2.448, 9.001], [2.32, 7.533, 8.084], [6.473, 6.124, 6.416], [8.878, 5.3, 6.663], [1.109, 0.936, 5.579], [4.134, 8.088, 9.939], [0.96, 6.769, 8.559], [9.624, 3.639, 8.833], [4.681, 8.892, 7.309], [5.628, 5.337, 7.566], [1.806, 1.914, 9.422], [3.78, 10.468, 5.5], [8.078, 9.548, 12.916], [10.369, 1.234, 14.311], [1.19, 10.005, 10.053], [5.975, 4.766, 20.987], [7.229, 1.264, 22.568], [6.784, 6.158, 15.686], [6.252, 1.232, 18.872], [8.698, 4.768, 21.173], [5.975, 1.265, 20.986], [5.937, -0.485, 22.943], [3.847, 6.422, 17.416], [5.936, 6.521, 22.942], [3.147, 4.387, 17.493], [10.52, 1.034, 16.951], [7.536, 6.534, 19.336], [0.683, 3.017, 22.934], [9.814, 6.516, 21.461], [0.242, 5.246, 17.24], [2.464, 8.061, 17.275], [7.242, 2.954, 19.221], [3.601, -0.796, 17.501], [8.634, -0.617, 17.528], [7.232, 8.263, 22.568], [7.588, 1.155, 17.38], [3.45, 1.267, 21.182], [5.978, 8.261, 20.984], [9.812, 3.016, 21.46], [0.683, -0.484, 22.935], [10.253, 6.492, 19.391], [8.699, 8.265, 21.174], [1.994, -0.427, 18.736], [3.493, -0.628, 15.544], [4.562, 6.519, 21.472], [7.95, 4.831, 17.52], [8.379, 6.514, 22.991], [3.124, 3.016, 22.994], [10.216, 8.32, 17.438], [5.936, 3.019, 22.943], [2.199, 2.567, 18.73], [8.377, 3.016, 22.986], [1.974, 8.265, 22.568], [10.172, 3.008, 19.19], [0.682, 6.516, 22.935], [1.142, 3.253, 15.548], [6.634, 4.723, 14.485], [6.478, 4.834, 18.954], [2.244, 6.34, 18.981], [0.696, 1.158, 18.88], [0.726, 4.76, 20.978], [5.593, 5.333, 17.221], [1.976, 4.764, 22.567], [7.231, 4.766, 22.568], [7.287, -0.583, 19.102], [4.76, -0.332, 19.233], [5.002, 8.262, 17.396], [9.813, -0.483, 21.462], [3.447, 8.269, 21.182], [3.123, -0.483, 22.997], [3.448, 4.768, 21.181], [0.722, 1.264, 20.98], [8.379, -0.485, 22.99], [4.564, -0.483, 21.473], [9.913, -0.36, 19.292], [9.048, 6.505, 17.745], [1.118, 8.093, 18.848], [6.299, 8.138, 18.938], [4.564, 3.019, 21.471], [8.906, 6.238, 15.621], [10.574, 5.07, 15.101], [1.252, 6.491, 14.47], [0.724, 8.262, 20.98], [8.696, 1.266, 21.174], [1.976, 1.266, 22.566], [3.122, 6.516, 22.995], [1.204, 4.635, 18.814], [10.431, 2.422, 12.755], [9.132, 3.014, 15.92], [4.247, 4.515, 13.689], [4.884, 6.503, 19.331], [4.745, 8.39, 14.55], [4.739, 3.052, 19.225], [7.639, 8.025, 17.351], [4.608, 0.894, 15.138], [0.584, 9.164, 14.972], [2.204, 7.113, 12.879], [8.06, 3.434, 14.323], [6.185, 8.666, 11.341], [4.306, 1.675, 17.127], [8.595, 2.958, 17.777], [9.767, 4.101, 13.568], [4.441, 6.579, 15.424]]}, "run_times": ["melt and quench of 2 cells with the learned potential PET-MAD, 64 runs (160 atoms): 1,922 to 4,741 s each on 4 vCPUs (AMD EPYC, Intel Xeon).", "r²SCAN relaxation, 128 runs (160 atoms): 96 to 1,049 s each on 16 vCPUs (AMD EPYC, Intel Xeon).", "HSE06 single point, 4 runs (160 atoms): 416 to 700 s each on 16 vCPUs (AMD EPYC, Intel Xeon)."]}